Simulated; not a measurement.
{"formula": "Ag4Zn5Al2", "space_group": "P2/m", "property": "orbital make-up of the electronic states", "method": {"name": "r²SCAN, with Löwdin's projections of the states", "program": "our DFT code", "known_error": "In our tests on 61 crystals, our DFT code and VASP agreed within 0.05 eV on a centre and 1 point on a share nine times in ten, but another choice of orbitals often changes a share by 10 to 60% of itself, and typically moves a centre by 0.1 eV, or by 0.3 for an early metal's d and 0.7 for a metal's p."}, "notes": ["Our DFT code projects the states on free atoms' orbitals, made orthogonal by Löwdin's method, and our own script averages over energy, so counts and shares are approximate.", "A shell's centre is the mean energy of the middle 80% of its filled states, over all its element's atoms, and its marks are the means around their 10% and 90% points. Its count includes its share of the bonds, so a formally empty shell has one too.", "In our tests against measurement (in arXiv:1505.05245 and arXiv:2007.11150), r²SCAN put the d states of Zn and Cd 1.6 to 3.2 eV too high.", "Energies are from the Fermi level, and states are counted down to −12 eV, or −17 for Zn 3d and Al 3p. A shell may have gaps between its marks, so its centre is a mean and needn't be a level. Weight in a distant band can pull a mark far out, and the centre too.", "Densities of states are of both spins, and are converged to about 5%, except beside narrow peaks and in dips. Those at the Fermi level are averaged over about 0.1 eV, so beside a steep edge they take in its tail."], "caution": "Some of these results are doubtful; see the notes after them.", "structure": {"cell": {"a": 7.518, "b": 2.756, "c": 8.678, "beta": 90.32}, "sites": [["Ag", "2m", 0.2614, 0, 0.8671], ["Ag", "2m", 0.2613, 0, 0.3831], ["Zn", "1b", 0, 0.5, 0], ["Zn", "2n", 0.0461, 0.5, 0.653], ["Zn", "2n", 0.3736, 0.5, 0.1182], ["Al", "2n", 0.4104, 0.5, 0.6339]], "relaxed_in": "r²SCAN", "starting_structure": "a calculated one from the Alexandria database"}, "values": {"filled_shells": {"Ag 4d": {"electrons_per_atom": 9.8, "centre_eV": -5.84, "lower_mark_eV": -7.3, "upper_mark_eV": -4.6}, "Zn 3d": {"electrons_per_atom": 10.0, "centre_eV": -7.89, "lower_mark_eV": -8.3, "upper_mark_eV": -7.2}, "Al 3p": {"electrons_per_atom": 2.8, "centre_eV": -4.3, "lower_mark_eV": -8.4, "upper_mark_eV": -1.0}}, "states_at_the_fermi_level_per_eV_per_atom": 0.25, "mean_states_per_eV_per_atom_in_ranges_from_the_fermi_level": {"−1.5 to 0 eV": 0.24, "−0.3 to 0 eV": 0.22, "0 to 0.3 eV": 0.27, "0 to 1.5 eV": 0.3}, "shares_at_the_fermi_level_percent": {"Al 3p": 22, "Ag 4d": 8, "Zn 3d": 1, "the rest": 70}, "states_at_the_fermi_level_per_eV_per_atom_of_its_element": {"Ag 4d": 0.051, "Zn 3d": 0.004, "Al 3p": 0.3}}, "ground_state": {"method": "r²SCAN", "program": "our DFT code", "energy_above_hull_meV_per_atom": 94, "magnetic_order": "none"}, "notes_on_the_results": {"notes": ["Within 1.5 eV of the Fermi level the density of states, per eV and atom and averaged over about 0.1 eV, is highest (0.38) at +1.35 eV. Within 1.5 eV of the Fermi level it is lowest (0.20) at −0.35 eV.", "The rest of the states lies in shells that aren't named, such as most elements' outer s, or in no orbital, as between the atoms. At the Fermi level it is so large that the named shells are a poor description. Most metals' empty p shells aren't projected on, so their neighbours' counts and shares take in part of that weight."]}, "run_times": {"this_property": ["Our DFT code, r²SCAN single point with density of states (11 atoms, 260 k-points, 1,728-point k-mesh for the density of states): 92 s on 16 vCPUs (Intel Xeon)."]}}